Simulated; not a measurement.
{"title": "On Co(0001) with an adatom, one Co atom takes 2 CH₃COO", "sort": "ligands on a metal's adatom", "process": "A model of a step in thermal atomic layer etching. Materials and reagents are varied systematically, so this pair needn't be a known or workable etch.", "surface": "Co(0001) with an adatom. The reacting atom is the added Co. It starts with 3 Co as neighbours.", "notation": "Each energy is that of its equation's right side less the left, so it's negative where energy is released. What isn't in square brackets is a gas.", "series": [{"series": "On metals with an adatom, a metal atom takes 2 CH₃COO", "what_changes": "the surface", "here": "Co(0001) with an adatom"}, {"series": "On Co(0001) with an adatom, one Co atom takes 2 of an anionic ligand", "what_changes": "the ligand", "here": "CH₃COO"}, {"series": "On Co(0001) with an adatom, one Co atom takes one CH₃COO after another", "what_changes": "their number", "here": 2}], "method": {"slab": "The slab was cut from the crystal at r²SCAN+rVV10's lattice, with 3 atomic layers, of which the lowest is held at the bulk's places. One further atom sits where the crystal would go on. For this record DFT relaxed all but the 25 held atoms of the slab's 76 (Co₇₆), in a periodic cell of 12.32 by 12.32 Å at 60° (1.31 nm²) that is 25 Å high.", "dft": "Plane-wave PAW DFT in our DFT code, with a cutoff of 570 eV (around which the plane waves fade out), a 3×3 mesh of k-points centred on Γ, Gaussian smearing of 0.1 eV and a dipole correction. Each gas is one molecule in a box, at the same cutoff. Structures were converged on r²SCAN+rVV10's own forces, to 0.03 eV/Å unless a doubt says otherwise, by our optimiser, in which a learned potential only chooses the next point. Each energy is then a single point with a search for lower electronic states, magnetic ones included. That search keeps the metal's magnetic order.", "search": "Each changed surface was searched with the potential PET-MAD-S 1.6, learned from r²SCAN without spin, with D3(BJ) added, in 144 relaxations from random starts, short hot dynamics and ligands placed anew. The lowest forms were then annealed and ranked again by a second learned potential, for further starts. Only forms in which every ligand is whole and bonded to the reacting atom, and no other metal atom has moved by over 1.6 Å, were counted. Each ligand also had to be no more than 0.3 Å further from the adatom than from the terrace. Molecules' shapes and spins were searched with the learned potential OrbMol-v2. DFT relaxed the lowest one or few of each, and its own lowest is given. A lower form may exist.", "crystal": "The bulk crystal is Co in the space group P6_3/mmc, relaxed in r²SCAN+rVV10, with a 22×22×12 mesh of k-points."}, "known_errors": ["This sort of step hasn't been checked against measurements on surfaces.", "A search with twice the effort and another seed led DFT to a form of one of the changed surfaces over 0.1 eV lower in 11 of 46 repeated cases (by up to 1.33 eV). Those repeats were made without any deeper search. On halides, slabs with 1.5 to 2.1 times the atoms changed 12 cases' energies by 0.076 eV on average (2.1% of their mean size), and by at most 0.22. VASP, on the same structures and where it found the same total moments, changed 26 cases' energies by 0.035 eV on average (1.3% of their mean size), and by at most 0.18. A finer k-mesh changed 24 cases' energies by 0.007 eV on average (0.2% of their mean size), and by at most 0.08.", "Molecules and crystals passed our check of the changes between like cases, against measured or tabulated enthalpies, which include the vibrations that these energies lack. r²SCAN+rVV10's mean errors, with their shares of the enthalpies' mean size, were 0.17 eV (5%) for 19 sublimations of halides, 0.10 eV (9%) for 13 gaseous dimers and adducts, 0.31 eV (33%) for 9 gas reactions that each exchange two to four F for Cl (half of it from InF₃ alone) and 0.33 eV (35%) for 4 reactions that form gaseous acetylacetonates. In the first two groups its values mostly lie above the enthalpies. On r²SCAN+rVV10's structures the four shares were 4, 8, 50 and 52% in HSE06-D3(BJ); 11, 10, 39 and 46% in rev-vdW-DF2; 43, 42, 41 and 53% in RPBE; 4, 5, 35 and 24% in ωB97M-V.", "Energies are electronic ones, extrapolated to no smearing, with no zero-point, thermal or entropy terms and no spin–orbit coupling. They hold for this slab and coverage, and the slab's size wasn't varied for this case.", "These are differences between minima. No barrier was calculated, nor any decomposition of the ligands, and each gas is the one written molecule, though some would condense or form larger ones."], "values": [{"quantity": "energy to take up the last ligand from its acid", "definition": "[the surface with 1 CH₃COO on its Co atom] + CH₃COOH → [the surface with 2 CH₃COO on its Co atom] + 0.5 H₂", "eV": {"r²SCAN+rVV10": -1.66, "rev-vdW-DF2": -1.12, "RPBE": -0.19}}, {"quantity": "energy for the atom to leave with its ligands", "definition": "[the surface with 2 CH₃COO on its Co atom] → [the surface without its Co atom] + Co(CH₃COO)₂", "eV": {"r²SCAN+rVV10": 3.81, "rev-vdW-DF2": 3.29, "RPBE": 1.41}, "agreement": "The 2 methods with dispersion agree on the sign, and span 0.52 eV, or 14% of r²SCAN+rVV10's value. RPBE, without dispersion, has the same sign as r²SCAN+rVV10."}, {"quantity": "energy of the whole removal from this site", "definition": "[the starting surface] + 2 CH₃COOH → [the surface without its Co atom] + Co(CH₃COO)₂ + H₂", "eV": {"r²SCAN+rVV10": 0.31, "rev-vdW-DF2": 0.84, "RPBE": 0.68}, "agreement": "The 2 methods with dispersion agree on the sign, and span 0.53 eV, or 171% of r²SCAN+rVV10's value. RPBE, without dispersion, has the same sign as r²SCAN+rVV10."}, {"quantity": "energy of the whole removal from the bulk crystal", "definition": "[one Co atom's share of the bulk crystal] + 2 CH₃COOH → Co(CH₃COO)₂ + H₂", "eV": {"r²SCAN+rVV10": 1.16, "rev-vdW-DF2": 1.91, "RPBE": 1.52}, "agreement": "The 2 methods with dispersion agree on the sign, and span 0.75 eV, or 65% of r²SCAN+rVV10's value. RPBE, without dispersion, has the same sign as r²SCAN+rVV10."}], "notes": ["For Co(CH₃COO)₂, a form whose total moment is 2 μB smaller lies only 0.18 eV higher in r²SCAN+rVV10. The other methods didn't calculate it."], "states": {"about": "All of these are r²SCAN+rVV10's, unless a key names another method. An atom's number is its place in the cell, and a bonded neighbour is any atom within about 1.3 times the sum of the covalent radii. Atoms' moments are Hirshfeld's. Where a molecule has no bound empty level, its LUMO is a state of its box. A d band's centre is taken from 10 eV below the Fermi level to 5 eV above. The dipole is the whole cell's, and is positive where its positive end is on top. Numbers differ from state to state. Positions are those of the reacting atom, its ligands and their bonded neighbours, or of the atoms around a vacancy, with the vacuum along +z.", "each": [{"state": "the starting surface", "formula": "Co₇₆", "bonded_neighbours_Å": {"Co76": "Co69 2.24, Co68 2.25, Co64 2.25"}, "bonds_that_tie_it_to_the_surface_Å": {"Co76": [2.24, 2.25, 2.25]}, "bader_charges_e": {"Co76": 0.11}, "moments_muB": {"cell": 134.24, "Co76": 2.3}, "work_function_eV": 4.73, "d_band_centres_from_the_fermi_level_eV": {"Co76": -2.08}, "cell's_moment_by_method_muB": {"r²SCAN+rVV10": 134.2, "rev-vdW-DF2": 128.9, "RPBE": 128.9}, "dipole_e_Å": 0.25, "positions_Å": "Co64 9.86 4.18 9.93; Co68 8.59 6.41 9.95; Co69 11.16 6.42 9.93; Co76 9.89 5.67 11.62"}, {"state": "the surface with 1 CH₃COO on its Co atom", "formula": "Co₇₆C₂H₃O₂", "other_starts_relaxed_by_dft_lie_higher_by_eV": [0.1, 0.14, 0.16], "bonded_neighbours_Å": {"Co76": "O77 1.93, Co64 2.21, Co69 2.24, Co68 2.60, Co65 2.62"}, "bonds_that_tie_it_to_the_surface_Å": {"Co76": [2.21, 2.24, 2.6, 2.62]}, "ligands'_bonds_to_metal_atoms_Å": ["CH₃COO: O77–Co76 1.93, O80–Co67 2.09, O80–Co68 2.02"], "rise_from_its_starting_place_Å": 0.06, "bader_charges_e": {"Co76": 0.4, "O77": -1.24, "O80": -1.27, "sum over the ligands": -0.7}, "moments_muB": {"cell": 133.88, "Co76": 2.2, "O77": 0.04, "O80": 0.05}, "work_function_eV": 4.38, "d_band_centres_from_the_fermi_level_eV": {"Co76": -2.06}, "dipole_e_Å": 0.5}, {"state": "the surface with 2 CH₃COO on its Co atom", "formula": "Co₇₆C₄H₆O₄", "other_starts_relaxed_by_dft_lie_higher_by_eV": [0.02, 0.03, 0.39, 0.39], "bonded_neighbours_Å": {"Co76": "O84 1.98, O77 2.00, Co69 2.25, Co74 2.27, Co70 2.60, Co73 2.69"}, "bonds_that_tie_it_to_the_surface_Å": {"Co76": [2.25, 2.27, 2.6, 2.69]}, "ligands'_bonds_to_metal_atoms_Å": ["CH₃COO: O77–Co76 2.00, O80–Co52 2.09, O80–Co53 2.19, O80–Co73 2.03", "CH₃COO: O84–Co76 1.98, O87–Co61 2.06, O87–Co70 2.01"], "rise_from_its_starting_place_Å": 0.12, "bader_charges_e": {"Co76": 0.63, "O77": -1.23, "O80": -1.28, "O84": -1.23, "O87": -1.27, "sum over the ligands": -1.4}, "moments_muB": {"cell": 133.54, "Co76": 2.23, "O77": 0.04, "O80": 0.06, "O84": 0.04, "O87": 0.05}, "work_function_eV": 4.15, "d_band_centres_from_the_fermi_level_eV": {"Co76": -2.02}, "cell's_moment_by_method_muB": {"r²SCAN+rVV10": 133.5, "rev-vdW-DF2": 129.2, "RPBE": 129.6}, "dipole_e_Å": 0.65, "positions_Å": "Co52 8.61 10.69 10.01; Co53 11.13 10.70 9.94; Co61 14.75 4.27 10.11; Co69 11.04 6.33 9.89; Co70 13.48 6.43 10.10; Co73 9.90 8.45 10.06; Co74 12.38 8.56 9.89; Co76 11.72 7.42 11.74; O77 11.04 8.80 13.02; C78 10.32 9.76 12.70; C79 9.96 10.83 13.67; O80 9.83 9.89 11.50; H81 10.26 11.80 13.25; H82 10.44 10.66 14.63; H83 8.88 10.86 13.79; O84 12.55 6.24 13.09; C85 13.45 5.40 12.84; C86 13.83 4.36 13.84; O87 14.07 5.38 11.71; H88 14.92 4.31 13.92; H89 13.37 4.56 14.80; H90 13.49 3.39 13.45"}, {"state": "CH₃COOH", "formula": "C₂H₄O₂", "bonded_neighbours_Å": {"H1": "O2 0.97"}, "bader_charges_e": {"H1": 0.59, "O5": -1.23}}, {"state": "H₂", "formula": "H₂", "bonded_neighbours_Å": {"H1": "H2 0.74"}, "bader_charges_e": {"H1": 0.0, "H2": 0.0}}, {"state": "the surface without its Co atom", "formula": "Co₇₅", "moments_muB": {"cell": 129.37}, "work_function_eV": 5.03, "dipole_e_Å": -0.01}, {"state": "Co(CH₃COO)₂", "formula": "CoC₄H₆O₄", "other_starts_relaxed_by_dft_lie_higher_by_eV": [0.18], "bonded_neighbours_Å": {"Co1": "O12 2.00, O2 2.00, O5 2.00, O9 2.00, C3 2.33, C10 2.33"}, "bader_charges_e": {"Co1": 1.3, "O2": -1.22, "O5": -1.22, "O9": -1.22, "O12": -1.22}, "moments_muB": {"molecule": 3.0, "Co1": 2.64}, "homo_lumo_gap_eV": {"r²SCAN+rVV10": 2.31}, "positions_Å": "Co1 9.89 9.59 8.02; O2 11.17 10.26 6.64; C3 11.63 11.06 7.51; C4 12.76 11.98 7.18; O5 11.11 11.04 8.67; H6 13.69 11.41 7.25; H7 12.67 12.34 6.16; H8 12.80 12.80 7.89; O9 9.39 7.79 8.72; C10 8.17 8.11 8.56; C11 7.06 7.19 8.93; O12 7.93 9.27 8.09; H13 6.30 7.20 8.16; H14 6.60 7.56 9.85; H15 7.44 6.19 9.11"}]}, "run_times": ["r²SCAN+rVV10 relaxation in our DFT code, with the learned potential PET-OMat choosing the steps, 2 runs (75 to 76 atoms): 1,879 to 3,106 s each on 32 vCPUs (AMD EPYC, Intel Xeon).", "r²SCAN+rVV10 single point in our DFT code, with a search for lower electronic states, 11 runs (75 to 90 atoms): 553 to 2,347 s each on 32 vCPUs (AMD EPYC, AMD EPYC 9755, Intel Xeon).", "rev-vdW-DF2 single point in our DFT code, with a search for lower electronic states, 4 runs (75 to 90 atoms): 205 to 338 s each on 32 vCPUs (AMD EPYC).", "RPBE single point in our DFT code, with a search for lower electronic states, 4 runs (75 to 90 atoms): 205 to 438 s each on 32 vCPUs (AMD EPYC, Intel Xeon).", "search for low forms with the learned potential PET-MAD and D3(BJ), 3 runs (75 to 90 atoms): 1,029 to 1,247 s each on 16 vCPUs (AMD EPYC, Intel Xeon).", "r²SCAN+rVV10 relaxation in our DFT code, with the learned potential PET-MAD choosing the steps, 9 runs (83 to 90 atoms): 1,306 to 2,759 s each on 32 vCPUs (AMD EPYC, Intel Xeon).", "anneals by molecular dynamics, and relaxations with a learned potential, and not DFT, 3 runs (75 to 90 atoms): 52 to 114 s each on one shared H100.", "search for a molecule's low forms with the learned potential OrbMol-v2, 3 runs (2 to 15 atoms): 14 to 43 s each on 8 vCPUs (AMD EPYC, Intel Xeon).", "r²SCAN+rVV10 relaxation of a molecule in our DFT code, with the learned potential OrbMol-v2 choosing the steps, 4 runs (2 to 15 atoms): 10 to 504 s each on 16 vCPUs (AMD EPYC, Intel Xeon).", "r²SCAN+rVV10 single point of a molecule in our DFT code, with a search for lower electronic states, 2 runs (2 to 8 atoms): 37 to 40 s each on 8 vCPUs (AMD EPYC).", "rev-vdW-DF2 single point of a molecule in our DFT code, with a search for lower electronic states, 2 runs (2 to 8 atoms): 16 to 25 s each on 8 vCPUs (AMD EPYC).", "RPBE single point of a molecule in our DFT code, with a search for lower electronic states, 2 runs (2 to 8 atoms): 8 to 12 s each on 8 vCPUs (AMD EPYC).", "r²SCAN+rVV10 single point of a molecule in our DFT code, with a search for lower electronic states, 2 runs (15 atoms): 157 to 164 s each on 16 vCPUs (AMD EPYC).", "rev-vdW-DF2 single point of a molecule in our DFT code, with a search for lower electronic states (15 atoms): 64 s on 16 vCPUs (AMD EPYC).", "RPBE single point of a molecule in our DFT code, with a search for lower electronic states (15 atoms): 43 s on 16 vCPUs (AMD EPYC).", "r²SCAN+rVV10 single point of the bulk crystal in our DFT code, with a search for lower electronic states (2 atoms): 6 s on 16 vCPUs (AMD EPYC).", "rev-vdW-DF2 single point of the bulk crystal in our DFT code, with a search for lower electronic states (2 atoms): 6 s on 16 vCPUs (AMD EPYC).", "RPBE single point of the bulk crystal in our DFT code, with a search for lower electronic states (2 atoms): 4 s on 16 vCPUs (AMD EPYC)."]}